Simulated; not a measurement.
{"formula": "Ge2ON2", "space_group": "Cmc2_1", "property": "point defect", "of": {"defect": "Al on Ge's site"}, "method": {"name": "HSE06 supercell at one k-point, with the atoms held where r²SCAN left them after a search in PBEsol, and corrected for its size", "program": "VASP 6.6.1, with our DFT code for the band gap and the permittivities, and pydefect 0.10.1 for the correction", "known_error": "Only two deep acceptors' levels were checked, which were 0.06 and 0.13 eV deeper than measured; it binds localised holes less deeply than our study in r²SCAN, by up to 2 eV in the widest gaps."}, "notes": ["Charges from +1 to −1 were calculated, in a supercell of 60 atoms whose images lie 9.8 Å apart. There, at one mean-value k-point, away from Γ, VASP relaxed eight defect structures with PBEsol, and then, with r²SCAN, the best at each charge that the defect held. A relaxation stops, often at its first step in the second functional, once it is predicted to gain under 4 meV more in the first or 8 meV in the second, and that gain is counted. One that runs out of steps may have up to 50 meV left. The size correction (after Kumagai and Oba) uses a static permittivity of 6.6 to 7.6 by axis.", "Only the nearest neighbours are listed, so longer bonds may be left out.", "The remaining notes are on the crystal's structure and ground state.", "The gap in r²SCAN is typically 20 to 30% too narrow, by our tests."], "caution": "Some of these results are doubtful; see the notes after them.", "structure": {"cell": {"a": 9.33, "b": 5.775, "c": 5.124}, "sites": [["Ge", "8b", 0.1751, 0.1542, 0], ["O", "4a", 0, 0.2404, 0.0817], ["N", "8b", 0.2083, 0.1283, 0.6508]], "relaxed_in": "r²SCAN", "starting_structure": "a measured one from the Crystallography Open Database"}, "values": {"host_band_gap_eV": 4.43, "stable_charges": [0, -1], "further_charges_may_be_stable": true, "transition_levels": [{"charges": "0/-1", "above_valence_band_eV": 1.02, "below_conduction_band_eV": 3.41}]}, "ground_state": {"method": "r²SCAN", "program": "our DFT code", "energy_above_hull_meV_per_atom": 4, "magnetic_order": "none"}, "notes_on_the_results": {"notes": ["VASP then ran HSE06 on three of the defect's structures and on the perfect cell, with the atoms held. Those are the states that were stable in r²SCAN or might become so, and the hybrid hasn't tested any other charge. The valence-band top is the perfect cell's highest level, moved by r²SCAN's step from its k-point to the true top, and the gap of 4.4 eV is HSE06's by our DFT code.", "As the Fermi level rises through the gap, the defect's charge goes from 0 to −1. (0/−1) lies 1.02 eV above the valence-band top and 3.41 eV below the conduction-band bottom. No positive state was found to be stable in the gap (but no starting structure put a second hole into the first one's distortion).", "Counting from the valence-band top, the study from r²SCAN's energies, in the same gap, has (0/−1) at 1.39 eV. That study's energy at a charge of 0 isn't plain r²SCAN's, whose self-interaction tends to spread a carrier. The trapped hole's energy is taken from its orbital, as calculated in the same structure without that carrier.", "At a charge of −1, it has 1 O at 1.73 Å and 3 N at 1.84 Å, where Ge had 1 O at 1.76 Å and 3 N at 1.83 Å. At a charge of 0, with one unpaired electron and 75% of the atoms' spin on one N, it has 1 O at 1.71 Å and 3 N at 1.82 to 1.91 Å, where Ge had 1 O at 1.76 Å and 3 N at 1.83 Å.", "With self-interaction taken out, the study in r²SCAN traps a hole 1.39 eV from the valence-band top, at a charge of 0. Methods can differ by half an eV or more on such a carrier, even on one structure.", "HSE06 often makes so wide a gap too narrow, by a few tenths of an eV or, in the widest, by over 2 eV, so levels may lie further from one edge or both than is given, and one just inside the true gap may be missed.", "The remaining notes are on the crystal's structure and ground state.", "Only estimates put some other structures of this formula higher, so one may still be lower. They rest partly on a stored DFT result in VASP's r²SCAN, shifted by a fit to the scale of our DFT code's r²SCAN, and partly on structures that a learned potential relaxed, and DFT didn't."]}, "run_times": {"this_property": ["Our DFT code, r²SCAN single point (10 atoms, 72 k-points): 11 s on 4 vCPUs (AMD EPYC).", "Our DFT code, HSE06 single point with band energies (10 atoms, 48 k-points, bands at 2 k-points): 41 s on 16 vCPUs (AMD EPYC).", "Our DFT code, r²SCAN single point with band energies (10 atoms, 180 k-points, bands at 4 k-points): 15 s on 4 vCPUs (AMD EPYC).", "Our DFT code, r²SCAN DFPT Γ-point phonons, permittivity and Born charges with their ground state (10 atoms, 72 k-points, further k-points of its own for the field's response): 11 s on 16 vCPUs (AMD EPYC).", "pydefect, finite-size charge corrections, 14 runs: 2 to 4 s each on 4 vCPUs, summing to 34 s.", "Its runs, timed or not, include those on the perfect crystal, and the semilocal search for the defect's structures."]}}